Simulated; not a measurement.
{"formula": "La2IrSn", "space_group": "P2_1/m", "property": "optical response and colour of a metal", "method": {"name": "r²SCAN", "program": "dft", "known_error": "In our tests on 21 metals, its reflectance near 633 nm missed the measured one by 4 percentage points in the median, but by 19 to 28 in copper, TiN and AuAl₂, and in an earlier test by 38 in VN."}, "notes": ["The spectrum is that of independent particles, without local fields or spin–orbit coupling. The free electrons' damping isn't calculated, but taken as 0.1 eV. The transitions between bands are smeared by 0.1 eV, and their lifetimes, which would smooth peaks and dips, are left out.", "A reflectance is a flat surface's at normal incidence, and the colour is that of its mirror reflection in daylight. They and ε are means over polarisations. The film is free-standing and has that mean ε, and the sunlight is AM1.5G. The sphere is far smaller than the wavelength, and a value for a range is a mean over photon energy. The dip is the lowest clear local minimum from 390 to 750 nm, and its place is only rough.", "r²SCAN misplaces the f levels of La, so the transitions from or to them are unreliable.", "The lowest plasmon is taken as the first energy at which ε₁ rises through zero with an ε₂ under 2, or under 5 if that zero is sharp. The strongest peak of energy loss can lie far higher. Over 8 eV ε₁ often grazes zero, so the plasmon can be many eV wide, and another zero could have counted. Its energy hasn't been tested against measurement."], "values": {"unscreened_plasma_energy_of_free_electrons_eV": 2.57, "least_unscreened_plasma_energy_over_polarisations_eV": 1.89, "polarisation_of_plasmon_and_onset": "in the direction in which the crystal conducts best", "lowest_plasmon_eV": 12.44, "interband_onset_eV": null, "reflectance_percent": {"450 nm": 44, "550 nm": 40, "633 nm": 43, "650 nm": 45}, "permittivity_at_633_nm": {"ε1": 0.59, "ε2": 11}, "dip_in_reflectance": {"wavelength_nm": 520, "reflectance_percent": 39}, "interband_ε2": {"0.5 eV": 52, "0.75 eV": 44, "1 eV": 33, "1.25 eV": 25, "1.5 eV": 19, "2 eV": 11, "3 eV": 15, "5 eV": 9.4}, "colour_CIELAB": {"L*": 70, "a*": 3, "b*": -3, "C*": 5}, "sunlight_absorbed_by_an_opaque_piece_percent": 48, "daylight_through_a_10_nm_film_percent": 37, "width_of_hyperbolic_range_eV": 0.0, "absorption_of_a_small_sphere_in_water_um2_per_um3": {"400 to 700 nm": 15, "700 to 1350 nm": 6.8}, "mean_interband_ε2_from_800_to_2500_nm": 33}, "structure": {"cell": {"a": 6.552, "b": 4.068, "c": 9.227, "beta": 109.94}, "sites": [["La", "2e", 0.1711, 0.25, 0.3888], ["La", "2e", 0.74, 0.25, 0.9597], ["Ir", "2e", 0.109, 0.25, 0.8006], ["Sn", "2e", 0.6409, 0.25, 0.2947]], "relaxed_in": "r²SCAN", "starting_structure": "a guess, made by putting other elements into a known structure and scaling its cell"}, "ground_state": {"method": "r²SCAN", "program": "dft", "energy_above_hull_meV_per_atom": 49, "magnetic_order": "none"}, "notes_on_the_results": {"notes": ["The free electrons' plasma energy is 2.57 eV (3.4 along b, 2.1 at 36° from c and 1.9 at 16° from a). The plasmon is given for light polarised in the direction in which the crystal conducts best. That polarisation's ε₁ first rises through zero at 2.10 eV, but with an ε₂ of 13 that is too damped to count as a plasmon. The lowest zero that is sharp, or has little loss, is the plasmon at 12.44 eV.", "Up to 8 eV, the mean ε₂ of the transitions between bands has a local peak of 15 at 2.9 eV. For light polarised in the direction in which the crystal conducts best, the ε₂ of the transitions between bands is already over 1 at 0.3 eV, the lowest energy that is looked at, so no onset is given. A clear window, in which it stays under 1 just above the plasmon, is looked for only where the plasmon lies under 5 eV.", "At 633 nm, by axis, ε is −2.6 + 13i along b, 0.76 + 9.6i at 14° from a and 3.6 + 11i at 34° from c. Depending on the polarisation, the reflectance runs from 38 to 51%, a contrast of 13 points.", "The absorption of a small sphere of it in water has no strong, clear peak between 0.5 and 5 eV, but rises to 56 μm² per μm³ by 5 eV. The sphere's plasmon needs ε₁ near −3.5 and a small ε₂.", "From 2.88 eV to 4.63 eV, ε₁ is negative for one polarisation and positive for another, and that is the widest of several such stretches. But to count as hyperbolic it has to be larger in size than ε₂ in both, and no such range is 0.05 eV wide. Within that stretch it comes nearest at 4.36 eV, where ε is −2.3 + 7.9i along b and 3.3 + 12i at 44° from c."]}, "run_times": {"this_property": ["r²SCAN single point with independent-particle optics (8 atoms, 270 k-points, 175 bands, k·p interpolation between the k-points): 4.0 min on 4 vCPUs (Intel Xeon)."]}}